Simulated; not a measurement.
{"formula": "Sc3Pd5In", "space_group": "P6_3/mcm", "property": "Bader charges", "method": {"name": "r²SCAN, with Bader's analysis of the density", "program": "our DFT code", "known_error": "In our tests on over 100 crystals, our DFT code's and VASP's mean charges of an element differed by 0.01 e in the median, and by about 0.3 e at most, in perchlorates, where our DFT code's match a calculation with all the electrons."}, "notes": ["Sites are numbered by element in the order of the structure's list, and are given only where an element's atoms differ by 0.05 e or more.", "A Bader charge is not an oxidation state: in a salt it's usually smaller, and in an alloy it also counts how the atoms share the space.", "Our own script averages the atoms' charges, and gives any maximum of the density on a bond between two like atoms of a non-metal or metalloid to those atoms.", "Electrons between the atoms, as in an electride, count as an atom's unless the density has a maximum there."], "structure": {"cell": {"a": 7.997, "c": 5.641}, "sites": [["Sc", "6g", 0.3608, 0, 0.25], ["Pd", "4d", "1/3", "2/3", 0], ["Pd", "6g", 0.6844, 0, 0.25], ["In", "2b", 0, 0, 0]], "relaxed_in": "r²SCAN", "starting_structure": "a calculated one from the Alexandria database"}, "values": {"mean_charges_e": {"Sc": 1.64, "Pd": -1.0, "In": 0.1}, "charges_of_unlike_sites_e": {"Pd1": -0.81, "Pd2": -1.13}, "mean_basin_volumes_Å3": {"Sc": 10.4, "Pd": 21.2, "In": 18.9}}, "ground_state": {"method": "r²SCAN", "program": "our DFT code", "energy_above_hull_meV_per_atom": 60, "magnetic_order": "none"}, "run_times": {"this_property": ["Our DFT code, r²SCAN single point with Bader charges (18 atoms, 441 k-points): 18 s on 16 vCPUs (Intel Xeon)."]}}